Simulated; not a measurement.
{"formula": "Cs2GeH4", "space_group": "P2_1/m", "property": "spin–orbit splittings at the band edges", "method": {"name": "r²SCAN with spin–orbit coupling", "program": "dft", "known_error": "In our tests on 11 semiconductors with no atom heavier than tellurium, r²SCAN's split-off energies were typically 5% under the measured ones (in Carrier and Wei, arXiv:cond-mat/0403409), while its gaps are usually too narrow, and its spin splittings have had only one test against measurement (Sakano et al., arXiv:1205.3005)."}, "notes": ["The bands, and so the gap, were made self-consistent with spin–orbit coupling, with no atom moved.", "The crystal has an inversion, which with time reversal keeps every level twofold, so no band's spins are split.", "Coordinates of k are in the reciprocal axes of the conventional cell.", "The remaining notes are on the crystal's structure and ground state.", "The gap in r²SCAN+rVV10 is typically 20 to 30% too narrow, by our tests."], "values": {"r²SCAN_gap_without_the_coupling_eV": 2.37, "r²SCAN_gap_with_the_coupling_eV": 2.37, "valence_top_at": "near k = (0.5, 0.33, −0.5)", "conduction_bottom_at": "near k = (0, 0.46, 0)", "valence_spin_splitting_meV": 0, "valence_spin_splitting_coefficient_α_eV_Å": 0, "conduction_spin_splitting_meV": 0, "conduction_spin_splitting_coefficient_α_eV_Å": 0}, "structure": {"cell": {"a": 7.68, "b": 4.976, "c": 10.698, "beta": 106.63}, "sites": [["Cs", "2e", 0.2006, 0.25, 0.4021], ["Cs", "2e", 0.7399, 0.25, 0.9562], ["Ge", "2e", 0.656, 0.25, 0.2949], ["H", "2e", 0.1084, 0.25, 0.1283], ["H", "2e", 0.6215, 0.25, 0.4364], ["H", "4f", 0.1951, 0.5197, 0.6631]], "relaxed_in": "r²SCAN+rVV10", "starting_structure": "a calculated one from the Alexandria database"}, "ground_state": {"method": "r²SCAN+rVV10", "program": "dft", "energy_above_hull_meV_per_atom": 74, "magnetic_order": "none"}, "notes_on_the_results": {"notes": ["Without the coupling, neither edge is a threefold level that lies clear of the other bands, so no split-off energy is given."]}, "run_times": {"this_property": ["r²SCAN single point, 2 runs (14 atoms): 10 s (24 k-points) and 17 s (96 k-points) on 4 vCPUs (Intel Xeon).", "r²SCAN single point with band energies (14 atoms, 24 k-points, bands at 81 k-points): 8 s on 16 vCPUs (Intel Xeon).", "r²SCAN single point with band energies, 2 runs (14 atoms, 24 k-points): 12 s (bands at 10 k-points) and 17 s (bands at 26 k-points) on 4 vCPUs (Intel Xeon).", "r²SCAN+SOC single point with band energies (14 atoms, 24 k-points, with a search for the band edges over many further k-points): 24 s on 16 vCPUs (Intel Xeon).", "Together these used 12 vCPU-minutes."]}}